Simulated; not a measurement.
{"formula": "ScZr4Ru", "space_group": "C2/m", "property": "plasma frequency and Fermi velocity", "method": {"name": "r²SCAN", "program": "The DFT code and BoltzTraP2 26.3.1", "known_error": "In our tests on 28 metals, its plasma frequencies missed the measured ones by 13% in the median and were mostly too high, most of all in the magnets Fe and FeSn, at 1.7 and 2.6 times the measured."}, "notes": ["BoltzTraP2 interpolated the bands from 1171 irreducible k-points. The sums over the Fermi surface are at 300 K, without spin–orbit coupling. The plasma frequency is Drude's, unscreened. All electrons are taken to have one mean free path λ, which isn't calculated. Correlations that make electrons heavier are left out."], "structure": {"cell": {"a": 10.438, "b": 4.858, "c": 6.054, "beta": 124.12}, "sites": [["Sc", "2a", 0, 0, 0], ["Zr", "4i", 0.2882, 0, 0.6449], ["Zr", "4i", 0.3552, 0, 0.1974], ["Ru", "2c", 0, 0, 0.5]], "relaxed_in": "r²SCAN", "starting_structure": "a calculated one from the Alexandria database"}, "values": {"plasma_frequency_eV": 3.0, "rms_fermi_velocity_1e5_m_per_s": 2.99, "resistivity_times_mean_free_path_1e-16_ohm_m2": 18.0, "lowest_plasma_frequency_eV": 2.92, "highest_plasma_frequency_eV": 3.05, "resistivity_times_mean_free_path_along_best_axis_1e-16_ohm_m2": 16.9, "resistivity_times_mean_free_path_along_worst_axis_1e-16_ohm_m2": 20.2}, "ground_state": {"method": "r²SCAN", "program": "dft", "energy_above_hull_meV_per_atom": 55, "magnetic_order": "none"}, "notes_on_the_results": {"notes": ["The plasma frequency is 3.05 eV along b, 3.04 at 8° from the normal to the ab plane and 2.92 at 8° from a, with a root mean square of 3.00. On their own k-mesh, these sums have 0.82 states per eV and atom at the Fermi level.", "The resistivity times λ is 16.9 × 10⁻¹⁶ Ω m² along b, 17.3 at 9° from the normal to the ab plane and 20.2 at 9° from a, with a harmonic mean of 18.0."]}, "run_times": {"this_property": ["r²SCAN single point with band energies (6 atoms, 384 k-points, bands at 164 k-points): 19 s on 4 vCPUs (AMD EPYC).", "r²SCAN single point with band energies, 4 runs (6 atoms, 384 k-points): from 11 s (bands at 426 k-points) to 17 s (bands at 1,171 k-points) on 16 vCPUs (AMD EPYC), summing to 52 s.", "BoltzTraP2, band interpolation and Boltzmann transport, 3 runs (6 atoms, 6 bands): from 4 s (164 irreducible k-points) to 10 s (1,171 irreducible k-points) on 4 vCPUs (AMD EPYC), summing to 19 s.", "Together these used 16 vCPU-minutes."]}}